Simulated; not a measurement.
{"formula": "NiSe2", "space_group": "Pa-3", "property": "relaxed structure and ground state", "method": {"name": "revPBE", "program": "dft", "in_general": "The crystal is relaxed with density functional theory in a plane-wave PAW code, using revPBE, a GGA functional, with spin. DFT starts from a learned potential's guess (PET-MAD or PET-OMat) where that lies near the starting structure, and from the starting structure too where the guess goes far. A few collinear magnetic orders are tried wherever a moment survives, and the relaxation keeps the starting symmetry unless such an order lowers it. All this is at 0 K, for perfectly ordered crystals, without zero-point energy, spin–orbit coupling, a Hubbard U or long-range dispersion forces."}, "structure": {"cell": {"a": 5.994}, "sites": [["Ni", "4a", 0, 0, 0], ["Se", "8c", 0.3795, 0.3795, 0.3795]], "relaxed_in": "revPBE", "starting_structure": "a measured one from the Crystallography Open Database", "before_relaxation": {"space_group": "Pa-3", "cell": {"a": 5.961}, "sites": [["Ni", "4a", 0, 0, 0], ["Se", "8c", 0.38, 0.38, 0.38]]}}, "values": {"volume_Å3_per_atom": 17.95, "density_g_per_cm3": 6.68, "formation_energy_eV_per_atom": -0.145, "band_gap_eV": 0.0, "magnetic_order": "none"}, "measured": ["Measured at an unlisted temperature: a = 5.961 Å (Adachi et al., Journal of the Physical Society of Japan 26, 631, 1969; COD 1537617). The relaxed volume is 1.7% larger. In the measured cell, the relaxed fractional coordinates put every atom within 0.01 Å of its measured place."], "notes_on_the_results": {"notes": ["Relaxed NiSe₂: space group Pa-3, 12 atoms in the primitive cell, 17.95 Å³ per atom, 6.68 g/cm³", "Neighbours: Ni has 6 Se at 2.49 Å [NiSe₆ octahedron, angles 85 to 95°]. Se has 3 Ni at 2.49 Å and 1 Se at 2.50 Å.", "Formation energy: −0.145 eV per atom, from ferromagnetic fcc Ni (space group Fm-3m) and trigonal Se (space group P3_121).", "Magnetism: no moments. No lower state came from starting with parallel or opposed spins.", "Band gap (revPBE): none, so it is a metal. The density of states at the Fermi level, averaged over about 0.1 eV, is 0.68 per eV per atom."]}, "run_times": {"this_calculation": ["revPBE single point, 7 runs (12 atoms): from 4 s (250 k-points, light settings) to 40 s (250 k-points, spin-polarised, light settings) on 4 vCPUs, summing to 2.0 min.", "revPBE single point, 4 runs (spin-polarised, light settings): from 19 s (24 atoms, 5×5×5 k-mesh) to 2.7 min (24 atoms, 128 k-points) on 16 vCPUs, summing to 4.9 min.", "revPBE relaxation (12 atoms, 250 k-points, 5 steps): 61 s on 4 vCPUs (Intel Xeon).", "revPBE relaxation (12 atoms, 432 k-points, 7 steps): 20 s on 16 vCPUs (AMD EPYC).", "revPBE single point with band energies (12 atoms, 250 k-points, bands at 69 k-points): 11 s on 4 vCPUs (AMD EPYC).", "Together these used 97 vCPU-minutes."]}}